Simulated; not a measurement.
{"defect": "interstitial O", "place": "1.2 Å into the Si₀.₇₅Ge₀.₂₅ from interface 2, strained Si₀.₇₅Ge₀.₂₅(110) under SiO₂", "stack": "SiO₂ on strained Si₀.₇₅Ge₀.₂₅(110)", "series": ["interstitial O in a stack of SiO₂ on strained Si₀.₇₅Ge₀.₂₅(110), by its depth at interface 2, strained Si₀.₇₅Ge₀.₂₅(110) under SiO₂"], "model": "The clean cell has 231 atoms and is 10.9 × 11.5 Å in the plane. It repeats 19 Å of Si₀.₇₅Ge₀.₂₅ and 12 Å of amorphous SiO₂, with no vacuum. In the plane the Si₀.₇₅Ge₀.₂₅ has r²SCAN's lattice constant of Si (a = 5.444 Å). The alloy has its share of Ge in each plane, at random, but its atoms that bond to the film's anions are all Si, and so are those that bear H. Its band edges are those of a 16-atom cell, which in r²SCAN lay within 0.06 eV (about 10% of the gap) of the mean of six random 64-atom ones. The film is one small, fully bonded network of about 2.3 g/cm³, which stands in for the glass. The channel's atoms with one, two and three bonds to O number 10, 1 and 0 at interface 1, and 10, 0 and 0 at interface 2. The cell has the bonds of a model of SiO₂ on Si(110). That is one of 48 networks that were annealed by switching bonds under a model of springs, with six H atoms on chosen sorts of site. The learned potential PET-MAD relaxed the lowest, and r²SCAN chose among eight for a low energy, a clean gap, a small field in the channel and a usual density. The cell was aged until 47 anneals and pushes with PET-MAD proposed nothing that r²SCAN put 0.01 eV lower. r²SCAN then relaxed its atoms and its period. A real interface has many local structures, and this is only one.", "method": "Plane-wave PAW DFT in our DFT code, with waves that fade out about a cutoff of 510 eV and end at 561, the one k-point (¼, ¼, ¼) and 0.01 eV of Gaussian smearing. The meta-GGA r²SCAN and the screened hybrid HSE06 each relaxed all the atoms, at a fixed lattice. The learned potential PET-MAD, which knows no charge, relaxed 76 starts near this site and proposed 25 forms. Rough neutral single points, and then the relaxed states' orbitals, suggested which charges could be stable with the Fermi level between about -1.6 and 2.5 eV on HSE06's scale below. No charge past ±4 was tried, nor past ±2 in a cell that differs from the clean one only by an O atom or an added H. r²SCAN relaxed the likeliest forms, and some that were built by rule, with the charge +1, 0, −1 or −2. In each charge that it held, it also relaxed any new form among the lowest two that another learned potential found from those forms and 32 or more distortions. That search had two rounds, whose starts and forms are counted together, repeats included. The second had more and other distortions, and handed up to twice as many forms to r²SCAN. HSE06 relaxed the lowest of them and further starts, with the charge +1 or 0. Each charge's lowest state was then solved again, in every functional, with a free spin and a search for lower electronic states. A charge counts only if it stays at the defect. Its periodic images are removed by this study's own solution of Komsa and Pasquarello's model, with a Gaussian charge and a fitted dipole between layers of calculated permittivity, lined up at the far atoms. As a check, HSE06 relaxed each state again in a cell of twice the area, without that search. A layer's band edges are calculated apart, in the same functional on a k-mesh, and lined up by the potential at its inner atoms. They are the bulk material's, and lack a thin layer's confinement, though a monolayer's are those of the lone sheet. A crystal's have r²SCAN's shift from spin–orbit coupling, which nothing else has, and a glass's lie in the tails of its bands. No energy has vibrations or temperature.", "known_errors": "Against 10 measured levels of dangling bonds at Si and SiC under SiO₂, HSE06 was 0.58 eV off on average (28% of the gap). That failed our check, as it did no better between like cases than predicting no change. On Si its +1/0 levels were on average 0.31 eV too low (28%), and its 0/−1 levels 0.13 eV too high (12%). On SiC those of a C adatom over a second-layer C, which may not be the measured centre, were 2.01 eV too high (62%). Against 46 measured levels of main-group defects in bulk crystals, placed in the middle of such stacks' channels, HSE06 gave a value for 43, and was 0.13 eV off on average (7% of the gap). That missed our marks, but beat predicting no change between like cases. Against 24 measured levels of transition metals placed likewise, HSE06 was 0.18 eV off on average (13% of the gap). That passed our check. Against 9 measured levels in insulators, which are less surely assigned, HSE06 gave a value for 7, and was 0.54 eV off on average (8% of the insulator's calculated gap), mostly too low. That missed our marks, but beat predicting no change between like cases. Against 36 measured valence offsets at insulators, HSE06 was 0.73 eV off on average (36% of their size), mostly too low. That missed our marks, but beat predicting no change between like cases. HSE06's isotropic hyperfine couplings were a median of 22% from 9 measured ones. That missed our marks, but beat predicting no change between like cases. A 4×4 k-mesh moved r²SCAN's formation energies of seven defects by up to 0.03 eV (about 1%) in a stack on Si that is 12 Å wide, and a Si vacancy's by 0.18 eV (about 5%) in one of 11 Å. The search for forms had one round unless the method says two, and it can miss a lower one, above all in a glass. After one round, a harder search put some charge over 0.1 eV lower in r²SCAN in 18 of 70 random defects, by 0.55 eV on average (19% of those formation energies) and up to 1.3. After two, a third round did so in 8 of 50 others, by 0.47 eV on average (23% of those formation energies) and up to 1.0. A state with fewer than two unpaired electrons had our DFT code's light search for lower electronic states, and its standard one lowered none of 180 such states. In 139 defects, VASP's r²SCAN levels on the same structures differed by 0.02 eV on average (0.8% of the first layer's HSE06 gap).", "notes": ["In HSE06's charge 0 the added atom has displaced one of the stack's own, which leaves O198 as the interstitial. ", "None of the other charges that were tried gave HSE06 a deep level in that range. This cell can't show a shallow level.", "The defect may have further levels in its own layer's wider gap, since a charge whose orbital lies in the bands of Si₀.₇₅Ge₀.₂₅ can't be kept on it here."], "conventions": "Edges, levels and orbitals count from each functional's own valence edge of Si₀.₇₅Ge₀.₂₅, where that layer comes nearest to the defect. A formation energy has the Fermi level there, and exchanges atoms with O₂ molecules. Atoms keep their numbers in the clean stack. The near atoms' places count from the defect's centre, with z across the layers. Each is at its periodic image nearest that, so a bond may cross the cell's edge. An IAO charge is an atom's charge in our DFT code's intrinsic atomic orbitals.", "band_edges_eV": {"HSE06": {"Si₀.₇₅Ge₀.₂₅": {"valence": 0.0, "conduction": 0.9}, "amorphous SiO₂": {"valence": -3.87, "conduction": 3.61}}, "HISS": {"Si₀.₇₅Ge₀.₂₅": {"valence": 0.0, "conduction": 1.16}, "amorphous SiO₂": {"valence": -4.38, "conduction": 4.16}}, "TASK": {"Si₀.₇₅Ge₀.₂₅": {"valence": 0.0, "conduction": 0.82}, "amorphous SiO₂": {"valence": -3.63, "conduction": 4.87}}, "r²SCAN": {"Si₀.₇₅Ge₀.₂₅": {"valence": 0.0, "conduction": 0.55}, "amorphous SiO₂": {"valence": -3.26, "conduction": 3.1}}, "G₀W₀ from HSE06, in the bulk crystal, on HSE06's scale, with no like correction to the defect's levels": {"known_error": "G₀W₀'s edges aren't shown to be better than the hybrids'. It has no vertex terms or vibrations, its gap of Si is 1.41 eV, or 26% over the 1.12 measured at room temperature, and a start from r²SCAN made seven crystals' gaps 6 to 15% narrower.", "Si₀.₇₅Ge₀.₂₅": {"valence": -0.55, "conduction": 0.61}}}, "lowest held charges as the Fermi level rises through the gap of Si₀.₇₅Ge₀.₂₅": {"HSE06": ["0"], "HISS": ["0"], "TASK": ["0"], "r²SCAN": ["0"]}, "charge_states": [{"charge": "0", "formation_energy_eV": {"HSE06": -3.47, "HISS": -3.8, "r²SCAN": -3.63}, "in_HSE06": {"net_spin_moment_mu_B": 0, "atoms": [{"atom": "O232", "bonds_angstrom": {"Si153": 1.614, "Si10": 1.634}, "bond_angles_degrees": [125.8], "iao_charge": -0.91}, {"atom": "Si10", "bonds_angstrom": {"O198": 1.606, "O232": 1.634, "Si12": 2.318, "Si2": 2.33}, "bond_angles_degrees": [105.0, 106.4, 109.2, 109.4, 110.2, 116.2], "iao_charge": 1.02, "iao_charge_in_the_clean_stack": 0.52}, {"atom": "Si21", "bonds_angstrom": {"O198": 1.634, "Si23": 2.335, "Ge17": 2.357, "Si33": 2.382}, "bond_angles_degrees": [98.7, 100.2, 109.7, 114.5, 115.2, 117.5], "iao_charge": 0.59, "iao_charge_in_the_clean_stack": -0.01}, {"atom": "Si153", "bonds_angstrom": {"O185": 1.598, "O168": 1.598, "O232": 1.614, "O217": 1.615}, "bond_angles_degrees": [107.7, 108.0, 108.3, 109.2, 111.0, 112.6], "iao_charge": 1.83, "iao_charge_in_the_clean_stack": 1.83}, {"atom": "O198", "bonds_angstrom": {"Si10": 1.606, "Si21": 1.634}, "bond_angles_degrees": [144.9], "iao_charge": -0.9, "iao_charge_in_the_clean_stack": -0.9}], "new_bonds_angstrom": {"Si10–O232": 1.63, "Si21–O198": 1.63, "Si153–O232": 1.61}, "broken_bonds_angstrom": {"Si10–Si21": 3.09, "Si153–O198": 4.12}, "largest_move_of_a_host_atom_angstrom": {"within 5 Å": 2.3, "beyond": 0.17}, "included_correction_for_periodic_images_eV": 0.0, "near_atoms_angstrom": {"O232": [0.0, 0.0, 0.0], "Si153": [-0.9, -0.47, -1.26], "Si10": [-0.45, -0.06, 1.57], "O198": [0.91, -0.07, 2.43], "O168": [-0.17, 0.03, -2.59], "O185": [-0.93, -2.06, -1.28], "O217": [-2.39, 0.14, -1.1], "Si12": [-1.59, 1.92, 1.95], "O199": [1.58, 2.43, -1.32], "Si2": [-1.63, -2.03, 1.99], "O200": [-2.68, 2.04, 0.71], "H125": [-2.66, -2.08, 0.93], "Si144": [-3.46, 1.02, -0.27], "O184": [3.27, 1.55, 0.5], "Si145": [-0.7, -3.64, -1.12], "Si133": [0.66, -0.54, -3.84], "Si146": [3.14, 2.19, -0.97], "Si21": [1.54, -0.14, 3.93], "Ge17": [2.79, 1.86, 3.9], "Si23": [2.8, -2.1, 3.76], "Si33": [0.01, -0.1, 5.76]}}, "change of HSE06's formation energy in a cell of twice the area, eV": 0.0, "higher_forms_without_the_electronic_search": {"r²SCAN": [{"eV_higher": 0.26, "net_spin_moment_mu_B": 0, "new_bonds_angstrom": {"Si10–O232": 1.65, "Si12–O198": 1.61, "Si153–O232": 1.64}, "broken_bonds_angstrom": {"Si10–Si12": 3.11, "Si153–O198": 3.36}}, {"eV_higher": 5.14, "net_spin_moment_mu_B": 0, "new_bonds_angstrom": {"Si146–O232": 1.65, "O184–O232": 1.49}, "broken_bonds_angstrom": {"Si146–O184": 2.42}}, {"eV_higher": 5.18, "net_spin_moment_mu_B": 0, "new_bonds_angstrom": {"Si153–O232": 1.66, "O198–O232": 1.47}, "broken_bonds_angstrom": {"Si153–O198": 2.64}}, {"eV_higher": 5.24, "net_spin_moment_mu_B": 0, "new_bonds_angstrom": {"Si148–O232": 1.64, "O221–O232": 1.48}, "broken_bonds_angstrom": {"Si148–O221": 2.52}}, {"eV_higher": 5.34, "net_spin_moment_mu_B": 0, "new_bonds_angstrom": {"Si1–O232": 1.68, "O221–O232": 1.5}, "broken_bonds_angstrom": {"Si1–O221": 2.6}}]}}], "to_add_to_HSE06's_formation_energies_eV": {"with O from amorphous SiO₂ that is in equilibrium with the element Si": 4.29}, "charges_tried_and_not_held": {"HSE06": {"+1": "a hole lay in the stack's own filled states, wholly or in part"}, "r²SCAN": {"+1": "a hole lay in the stack's own filled states, wholly or in part", "−1": "the charge or a change of bonds went elsewhere in the stack", "−2": "the charge or a change of bonds went elsewhere in the stack"}}, "agreement_of_the_functionals": {"formation_energies_of_one_sign": "1 of 1"}, "run_times": ["r²SCAN relaxation in our DFT code (231 atoms): 51 s on 16 vCPUs (AMD EPYC).", "search of the defect's forms with the learned potential PET-MAD, 2 runs (232 atoms): 315 to 416 s each on 16 vCPUs (Intel Xeon).", "r²SCAN single point with a search for lower states in our DFT code (231 atoms): 155 s on 16 vCPUs (AMD EPYC).", "r²SCAN rough single points on the proposed forms in our DFT code, 7 runs (232 atoms): 37 to 145 s each on 16 vCPUs (AMD EPYC 9755, Intel Xeon 6975P-C).", "r²SCAN relaxation in our DFT code, 14 runs (231 to 232 atoms): 11 to 20 s each on one H100.", "relaxations with a learned potential, and not DFT, 2 runs (232 atoms): 6 to 9 s each on one shared H100.", "r²SCAN single point with a search for lower states in our DFT code (232 atoms): 11 s on one H100.", "HSE06 relaxation in our DFT code (231 atoms): 279 s on 16 vCPUs (AMD EPYC).", "HSE06 single point with a search for lower states in our DFT code (231 atoms): 31 s on one H200.", "HSE06 relaxation in our DFT code, 3 runs (232 to 463 atoms): 14 to 35 s each on one H100.", "HSE06 single point with a search for lower states in our DFT code (232 atoms): 33 s on one H100.", "HISS single point with a search for lower states in our DFT code (232 atoms): 48 s on one H100.", "HISS single point with a search for lower states in our DFT code (231 atoms): 48 s on one H200.", "TASK single point with a search for lower states in our DFT code (232 atoms): 11 s on one H100.", "TASK single point with a search for lower states in our DFT code (231 atoms): 124 s on 16 vCPUs (AMD EPYC).", "HSE06 relaxation in our DFT code (462 atoms): 39 s on one H200."]}